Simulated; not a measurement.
{"fragment": "CH3C(C)(CH3)NH2", "formula": "C4H8N", "face": "Mo(110)", "about": "Part of a network of reactions for the thermal atomic layer deposition of Mo on itself. The slab was cut from the crystal at rev-vdW-DF2's lattice (a = 3.149 Å), and is 6.7 Å thick, with its lowest 50% of atoms held. In rev-vdW-DF2's tests of this slab with Cl, CO and an adatom, a finer k-mesh than the energies' moved an energy of adsorption by up to 0.03 eV (1.5%), a wider cell (where the site was the same) by 0.02 eV (0.8%), and more held layers by 0.02 eV (0.9%), where the percentages are of those energies' mean size. ", "method": "Plane-wave PAW DFT. rev-vdW-DF2 made the structures and vibrations, from starts that learned potentials proposed, and r²SCAN+rVV10, optB88-vdW and RPBE are single points on those structures. optB88-vdW is close kin to rev-vdW-DF2, so their agreement shows little, and RPBE has no dispersion, so it binds large fragments too weakly. A star marks what is adsorbed. Each fragment is alone in its cell on a clean face, where a film that grows is crowded and rough. Energies are electronic, with no zero-point energy unless they say so. The slab is Mo64, with its lowest 32 atoms held, in a cell of 1.12 nm² by 25 Å, with a dipole correction. Its k-mesh is 2×2 shifted for structures and 3×3 for energies, which are extrapolated from a Gaussian smearing of 0.2 eV. Each energy had a search for lower electronic states. rev-vdW-DF2's also tested for a magnet, and the other methods have spin only where it found one. Free molecules and solids were relaxed in rev-vdW-DF2 too, in cells and meshes of their own, and each method has one cutoff for them and the slab. Atoms count as bonded within 1.22 times the sum of their covalent radii plus 0.1 Å, and hollows of different stacking aren't told apart. Wavenumbers are with the slab held still, so by the reduced mass the stretch of a bond to one of its atoms is too low, by up to about half where that atom is much the lighter.", "search": "The learned potential PET-MAD relaxed 112 starts, which were made by docking it at random sites. It then tried 96 changes to the lowest. Another learned potential relaxed 144 more starts. DFT relaxed 2 of the proposed structures.", "known_errors": ["Against 9 binding energies of H, O and small molecules on Ru, Rh and Ir, derived from measurements, the mean absolute error was 0.33 eV (29% of the mean size) in rev-vdW-DF2, 0.49 (43%) in r²SCAN+rVV10, 0.33 (29%) in optB88-vdW and 0.29 (25%) in RPBE. In rev-vdW-DF2, all of them were too strong. RPBE's error is mostly that of NH₃ and two alkanes, which it binds too weakly or not at all. In rev-vdW-DF2, 7 differences between them of over 0.2 eV (0.61 on average) were 25% off, and 100% had the right sign. So rev-vdW-DF2 missed our pass mark (0.2 eV and 25%, with differences under 50% off and 85% right in sign). Trends between faces are barely tested. No measured case had a halogen, a precursor or a large ligand, or was on Mo or a compound.", "A random 75 early fragments were searched again, about three times as hard and from another seed. In rev-vdW-DF2 that found a state over 0.1 eV lower (3% of a mean formation energy) in 6 of them, by at most 0.8 eV. The larger ones among them had had about 50 to 65 starts on PET-MAD, where later ones have 112."], "first_starts_that_became_something_else_on_PET-MAD": {"cyclo[C(CH3)(NH2)CHCH]* + H*": 2, "CH3C(NH2)CCH* + 2 H*": 2, "cyclo[C(CH3)(NH2)CH2CH]*": 2, "CH3C(C)CH3* + NH2*": 1}, "formation_energy_eV": {"reaction": "4 CH4(g) + NH3(g) → CH3C(C)(CH3)NH2* + 5.5 H2(g)", "rev-vdW-DF2": 1.64, "r²SCAN+rVV10": 1.89, "optB88-vdW": 1.66, "RPBE": 3.43, "range": "1.79 eV, 83% of their mean size (0.25 eV without RPBE)", "signs": "agree"}, "in_rev-vdW-DF2": {"bonded": "C to 4 Mo; N to 1 Mo", "bonds_to_the_slab_Å": {"C1–Mo(s)": [2.09, 2.09, 2.42, 2.42], "N11–Mo(s)": [2.3]}, "own_bonds_Å": {"C1–C2": 1.54, "C2–C3": 1.53, "C2–C7": 1.53, "C2–N11": 1.52}, "bader_charge_e": -0.89, "bader_charges_e": {"C1": -0.95, "C2": 0.32, "C3": 0.01, "C7": 0.01, "N11": -1.02}, "work_function_eV": {"clean": 4.84, "with_it": 3.97}, "d_band_centre_of_the_bonded_atoms_when_clean_eV": -0.21, "largest_move_of_a_slab_atom_Å": 0.18, "wavenumbers_cm-1": "72 94 100 222 233 255 263 311 381 391 490 508 533 584 754 867 909 945 967 970 1028 1132 1169 1249 1341 1362 1418 1423 1437 1442 1552 2909 2912 2974 2977 3011 3015 3351 3434", "poses_and_their_eV_above_it_on_the_structures_mesh": [["C to 4 Mo; N to 1 Mo", 0.0], ["C to 4 Mo; N to 1 Mo", 0.04]], "structure_Å": "C1 0.00 0.00 1.25; C2 -0.44 0.31 2.69; C3 -0.84 -0.94 3.47; H4 0.02 -1.62 3.55; H5 -1.19 -0.68 4.48; H6 -1.64 -1.49 2.94; C7 0.60 1.11 3.47; H8 1.53 0.52 3.56; H9 0.24 1.35 4.48; H10 0.85 2.05 2.95; N11 -1.67 1.18 2.46; H12 -2.51 0.75 2.86; H13 -1.56 2.11 2.87; Mo(s) -1.77 1.25 0.17; Mo(s) -0.98 -1.37 0.01; Mo(s) 0.96 1.38 0.01; Mo(s) 1.73 -1.23 0.09"}, "run_times": ["a search for a fragment's poses with the learned potential PET-MAD (77 atoms): 617 s on 16 vCPUs (AMD EPYC).", "relaxations with a learned potential, and not DFT (77 atoms): 9 s on one shared H100.", "rev-vdW-DF2 relaxation of a slab, 3 runs (64 to 77 atoms): 29 to 124 s each on 16 vCPUs (AMD EPYC).", "rev-vdW-DF2 single point on a slab, with a search for lower electronic states, 3 runs (64 to 77 atoms): 20 to 300 s each on 16 vCPUs (AMD EPYC).", "r²SCAN+rVV10 single point on a slab, with a search for lower electronic states, 2 runs (64 to 77 atoms): 166 to 210 s each on 16 vCPUs (AMD EPYC).", "optB88-vdW single point on a slab, with a search for lower electronic states, 2 runs (64 to 77 atoms): 41 to 72 s each on 16 vCPUs (AMD EPYC).", "RPBE single point on a slab, with a search for lower electronic states, 2 runs (64 to 77 atoms): 45 to 70 s each on 16 vCPUs (AMD EPYC).", "rev-vdW-DF2 force constants of an adsorbate by finite differences in the DFT code, 3 runs (77 atoms): 492 to 735 s each on 16 vCPUs (AMD EPYC)."]}